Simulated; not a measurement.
{"formula": "Ca2Pd4AgSn3", "space_group": "P-4m2", "property": "relaxed structure and formation energy", "method": {"name": "r²SCAN", "program": "dft", "known_error": "On alloys and other crystals with few anions or none in our tests, it missed measured formation enthalpies by 0.05 eV per atom and volumes by 1.5% on average. Its competing phases and elements may have used any of our builds. Put on one zero, their energies agreed within 0.13 meV per atom in nine of ten, but about one magnetic run in fifty ended in another state."}, "notes": ["A learned potential took the relaxation's first steps, and DFT finished it. No distortion of lower symmetry was looked for, except any that an order of spins or orbitals brings, so the crystal may be unstable against one.", "The values with spin–orbit coupling rest on a further run, with no atom moved. All the others leave it out.", "The hull is built from a list of measured and predicted phases of these elements, in the same method. Most of those were relaxed by a learned potential and then loosely by DFT, which in a few left the potential's cell as it was.", "In our tests the cohesive energies of 22 transition metals missed by 0.4 eV per atom on average, and a compound carries its elements' errors in proportion.", "The states at the Fermi level are averaged over about 0.1 eV.", "A label such as Pd1 counts that element's sites, in the structure's order.", "The formation energy is relative to fcc Ca, fcc Pd (ferromagnetic in r²SCAN, unlike the real metal; the moments lower that metal by about 10 meV per Pd atom), fcc Ag and grey Sn.", "Our list of phases has no other structure of this formula, so none was compared.", "r²SCAN puts grey tin, the reference for Sn, about 0.1 eV per atom too far below white tin, the metal (against the real difference in Mehl et al., arXiv:2010.07168). So a metal's formation energy can be about 0.1 eV too high for each Sn atom, as our fit to measured intermetallics also finds, with a wide scatter. That changes its energy above the hull only where elemental Sn is a competing phase."], "structure": {"cell": {"a": 4.381, "c": 11.318}, "sites": [["Ca", "2g", 0, 0.5, 0.2562], ["Pd", "1a", 0, 0, 0], ["Pd", "1b", 0.5, 0.5, 0], ["Pd", "2g", 0, 0.5, 0.642], ["Ag", "1c", 0.5, 0.5, 0.5], ["Sn", "1d", 0, 0, 0.5], ["Sn", "2g", 0, 0.5, 0.8699]], "relaxed_in": "r²SCAN", "before_relaxation": {"source": "a calculated one from the Alexandria database", "space_group": "P-4m2", "cell": {"a": 4.399, "c": 11.475}, "sites": [["Ca", "2g", 0, 0.5, 0.2574], ["Pd", "1a", 0, 0, 0], ["Pd", "1b", 0.5, 0.5, 0], ["Pd", "2g", 0, 0.5, 0.6433], ["Ag", "1c", 0.5, 0.5, 0.5], ["Sn", "1d", 0, 0, 0.5], ["Sn", "2g", 0, 0.5, 0.8692]]}}, "values": {"formation_energy_eV_per_atom": -0.625, "energy_above_hull_meV_per_atom": 49, "cohesive_energy_eV_per_atom": 3.95, "band_gap_eV": 0.0, "states_at_fermi_level_per_eV_per_atom": 0.45, "unenhanced_sommerfeld_coefficient_mJ_per_K2_per_mol_of_atoms": 1.05, "density_g_per_cm3": 7.41, "volume_Å3_per_atom": 21.73, "magnetic_order": "none", "formation_energy_with_spin_orbit_eV_per_atom": -0.621, "band_gap_with_spin_orbit_eV": 0.0, "states_at_fermi_level_with_spin_orbit_per_eV_per_atom": 0.45, "dimensions_of_bonding": 3, "is_polar": false, "nearest_neighbours_Å": {"Pd–Sn": 2.58, "Pd–Ag": 2.72, "Ca–Pd": 3.31}, "neighbours": {"Ca": "8 Pd (4 at 3.31 and 4 at 3.63 Å), 6 Sn (4 at 3.41 and 2 at 3.52 Å) and 2 Ag at 3.52 Å", "Pd1 and Pd2": "4 Sn at 2.64 Å, 4 Pd at 3.10 Å and 4 Ca at 3.63 Å", "Pd3": "3 Sn (1 at 2.58 and 2 at 2.72 Å), 2 Ag at 2.72 Å and 4 Ca at 3.31 Å", "Ag": "4 Pd at 2.72 Å, 4 Sn at 3.10 Å and 4 Ca at 3.52 Å [distorted cuboctahedron]", "Sn1": "4 Pd at 2.72 Å, 4 Ag at 3.10 Å and 4 Ca at 3.52 Å [distorted cuboctahedron]", "Sn2": "5 Pd (1 at 2.58 and 4 at 2.64 Å) and 4 Ca at 3.41 Å"}, "lowest_mixture_of_other_formulas": [{"formula": "CaPd3Sn2", "space_group": "Pnma", "share_of_atoms": 0.6, "formation_energy_eV_per_atom": -0.701, "structure_is_by_analogy": true}, {"formula": "CaPdSn", "space_group": "Pnma", "share_of_atoms": 0.3, "formation_energy_eV_per_atom": -0.843, "structure_is_from": "the Materials Project"}, {"formula": "Ag", "share_of_atoms": 0.1}], "energy_above_that_mixture_meV_per_atom": 49}, "notes_on_the_results": {"notes": ["No lower state came from starting with parallel or opposed spins."]}, "run_times": {"relaxation_and_ground_state": ["The learned potential PET-MAD, first guess at the structure, which DFT may not use (10 atoms): 11 s on 4 vCPUs (AMD EPYC).", "r²SCAN single point, 11 runs: from 18 s (10 atoms, 144 k-points, light settings) to 88 s (20 atoms, 72 k-points, spin-polarised, light settings) on 4 vCPUs (Intel Xeon), summing to 7.0 min.", "r²SCAN single point (20 atoms, 72 k-points, spin-polarised, light settings): 20 s on 16 vCPUs (AMD EPYC).", "r²SCAN relaxation, 2 runs (10 atoms): 13 s (196 k-points, 6 steps) and 16 s (384 k-points, 5 steps) on 16 vCPUs (AMD EPYC).", "r²SCAN single point with band energies (10 atoms, 196 k-points, bands at 121 k-points): 12 s on 16 vCPUs (AMD EPYC).", "r²SCAN single point with density of states (10 atoms, 147 k-points, 1,176-point k-mesh for the density of states): 12 s on 16 vCPUs (AMD EPYC).", "r²SCAN+SOC single point with density of states (10 atoms, 147 k-points, 1,176-point k-mesh for the density of states): 51 s on 16 vCPUs (AMD EPYC).", "Together these used 62 vCPU-minutes."]}}